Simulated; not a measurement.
{"material": "amorphous Al₅₄La₄₆ oxide", "nominal_atomic_percent": {"Al": 21.6, "La": 18.4, "O": 60.0}, "how_its_cells_were_made": "The learned potential PET-MAD-S 1.6 cooled 6 melts of about 100 atoms (starting temperature 3500 to 4000 K) at 76 to 88 K/ps, with its pressure corrected to DFT's, to 45% of their starting temperature, and then to 300 K in a few ps. VASP, in r²SCAN+rVV10 without spin, then relaxed each glass's atoms and volume at 0 K. Springs kept the hot anions from pairing. So fast a quench leaves more disorder than a real glass has, and the composition may really crystallise or unmix.", "cell": "Number 2 of 6. One cell's values scatter about the glass's.", "atoms_in_the_cell": {"Al": 21, "La": 19, "O": 60}, "structure": {"method": "A learned potential's quench, last relaxed in r²SCAN+rVV10 by our DFT code.", "cubic_cell_side_angstrom": 11.243, "positions_angstrom": {"Al": [[7.64, 6.68, 4.08], [2.83, 10.17, 6.07], [2.32, 1.33, 1.66], [3.56, 9.79, 9.12], [6.47, 8.94, 9.43], [6.11, 5.27, 6.19], [6.04, 2.41, 5.28], [5.86, 7.51, 1.8], [1.29, 10.46, 10.9], [8.32, 6.16, 1.45], [6.32, 0.99, 2.7], [0.42, 5.16, 6.89], [2.07, 5.19, 2.22], [8.59, 8.0, 10.66], [8.7, 1.1, 4.53], [4.99, 1.51, 11.01], [4.32, 10.19, 2.96], [4.54, 1.03, 7.84], [0.73, 8.4, 5.92], [9.16, 9.32, 4.81], [10.92, 1.56, 0.02]], "La": [[0.83, 11.17, 3.96], [6.44, 5.16, 10.0], [8.41, 7.17, 7.29], [2.67, 3.13, 5.44], [3.25, 6.55, 7.58], [8.45, 10.24, 1.44], [0.03, 7.76, 2.16], [9.1, 10.75, 8.88], [10.66, 4.59, 10.5], [6.12, 10.01, 5.77], [0.37, 7.94, 9.4], [3.24, 7.17, 11.19], [3.48, 7.37, 4.14], [1.07, 0.85, 8.01], [8.83, 3.33, 7.43], [10.63, 3.56, 3.33], [7.94, 2.49, 0.44], [2.85, 3.67, 9.88], [5.05, 4.32, 2.07]], "O": [[7.01, 9.36, 7.8], [7.68, 5.55, 5.39], [6.13, 0.86, 0.97], [3.4, 1.87, 0.43], [6.0, 10.66, 3.29], [2.31, 6.94, 2.15], [4.86, 9.02, 9.98], [8.35, 10.83, 5.33], [1.4, 8.84, 0.28], [2.69, 8.34, 6.14], [7.65, 9.68, 10.5], [9.91, 9.69, 3.27], [0.59, 2.44, 10.02], [0.33, 5.2, 2.03], [3.91, 10.54, 7.51], [10.01, 1.36, 7.8], [0.22, 4.18, 5.44], [7.49, 7.79, 1.22], [1.31, 5.87, 10.11], [3.04, 4.85, 3.68], [2.0, 4.5, 7.38], [0.1, 10.48, 9.55], [2.36, 0.74, 5.58], [8.08, 1.19, 2.84], [1.54, 2.26, 2.96], [0.75, 6.9, 6.93], [0.86, 0.51, 0.85], [7.49, 4.63, 1.38], [1.07, 8.5, 4.14], [5.26, 6.31, 0.71], [5.07, 6.68, 6.09], [9.44, 8.31, 9.01], [10.25, 2.88, 0.99], [3.94, 9.85, 4.66], [7.71, 8.27, 4.86], [2.6, 8.34, 8.95], [2.62, 11.01, 9.9], [1.02, 10.11, 6.49], [10.24, 5.11, 7.96], [3.19, 2.12, 7.92], [5.52, 2.27, 3.57], [5.17, 3.85, 5.74], [5.55, 3.22, 11.08], [6.07, 6.53, 3.26], [9.21, 6.32, 11.18], [7.8, 2.39, 5.35], [9.4, 0.65, 11.03], [10.13, 8.52, 6.01], [3.03, 4.62, 0.89], [4.19, 5.52, 9.44], [5.33, 0.95, 9.39], [9.88, 8.79, 0.45], [4.57, 8.64, 2.17], [2.99, 11.16, 2.44], [7.19, 7.33, 9.59], [6.95, 5.02, 7.73], [9.04, 6.41, 3.02], [5.56, 1.12, 6.38], [8.48, 3.56, 9.74], [10.4, 1.41, 4.38]]}}, "density": {"method": "The volume that VASP's r²SCAN+rVV10 gave after the learned potential's quench.", "known_error": "It was 4% from the measured density (root mean square) in 45 oxide glasses and dense films.", "g_per_cm3": 4.87}, "thermal_conductivity": {"method": "Calculated by the harmonic theory of Allen and Feldman, in r²SCAN+rVV10 without spin, by our plane-wave PAW DFT code. That relaxed the cell's atoms again at its volume, to 0.003 eV/Å, and found its force constants by perturbation theory, at 500 eV and Γ. They were interpolated to 4×4×4 wavevectors, with the long-ranged forces of the Born charges. A mode's diffusivity sums its couplings to the others by the heat flux, and we gave that sum's delta function a Gaussian's standard deviation of 1.1 meV, which is four spacings of the lower half of the modes. The modes have Bose–Einstein statistics, and the structure is frozen at every temperature. Anharmonicity, the long free paths of sound waves, any electrons' heat and a film's interfaces are left out.", "known_error": "It usually reads low, and it failed its check on films. For about 55 bulk oxide glasses at room temperature, it gave a median 0.8 of the measured value, and 0.65 to 1.1 for eight in ten. About a quarter of those were measured as diffusivities, which we multiplied by our own heat capacities. For 19 oxide and nitride films the median was 0.8 too, but that range was 0.5 to 1.6, and it predicted the changes between one laboratory's films no better than assuming none. In–Zn and In–Ga–Zn oxides read 0.45 to 0.75, and no oxide of Hf or Zr could be checked. Other temperatures are nearly unchecked, and the cold values can be much lower still, as Si₃N₄'s was at 100 K.", "at_300_k_w_per_m_k": 0.766, "along_x_y_and_z_at_300_k_w_per_m_k": [0.755, 0.783, 0.76], "by_temperature_w_per_m_k": {"100 K": 0.378, "150 K": 0.528, "200 K": 0.636, "250 K": 0.712, "300 K": 0.766, "400 K": 0.833, "500 K": 0.871, "600 K": 0.894}}, "dielectric_response": {"method": "Perturbation theory in r²SCAN+rVV10 by our DFT code, on a shifted 2×2×2 mesh, with the ions' part from the harmonic modes at Γ. One soft mode can dominate that part in a cell.", "known_error": "These weren't themselves checked against measurements. In 356 oxide cells both constants were a median 2% above those of a method in VASP, whose static constant erred by about 25% against measured oxides. That one was 1.6 to 1.8 times too high for five of nine films with much La or Zr, and only 0.4 to 0.6 of the four highest measured constants, those of Nb₂O₅, SrTa₂O₆, LaLuO₃ and a bismuth borate.", "electronic_dielectric_constant": 3.5, "static_dielectric_constant": 15.7, "mean_born_charges_e": {"Al": 2.66, "La": 3.96, "O": -2.18}}, "run_times": ["r²SCAN+rVV10 relaxation, perturbation theory with a field and Allen–Feldman sums in our DFT code (100 atoms): 584 s on 16 vCPUs (AMD EPYC)."]}